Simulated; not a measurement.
{"formula": "Ti4Co3Zn", "space_group": "Pmmm", "property": "Bader charges", "method": {"name": "r²SCAN, with Bader's analysis of the density", "program": "our DFT code", "known_error": "In our tests on over 100 crystals, our DFT code's and VASP's mean charges of an element differed by 0.01 e in the median, and by about 0.3 e at most, in perchlorates, where our DFT code's match a calculation with all the electrons."}, "notes": ["Sites are numbered by element in the order of the structure's list, and are given only where an element's atoms differ by 0.05 e or more.", "A Bader charge is not an oxidation state: in a salt it's usually smaller, and in an alloy it also counts how the atoms share the space.", "Our own script averages the atoms' charges, and gives any maximum of the density on a bond between two like atoms of a non-metal or metalloid to those atoms.", "Electrons between the atoms, as in an electride, count as an atom's unless the density has a maximum there.", "The remaining notes are on the crystal's structure and ground state.", "r²SCAN puts the magnetic metals Cr, Fe and Co too low in energy beside many of their compounds, so one that has been made can seem unstable, most of all where that element is among its competing phases.", "r²SCAN can give a metal moments that are too large, or that the real one lacks, and can choose the wrong order."], "caution": "The crystal's structure or ground state is in some doubt; see the notes after the results.", "structure": {"cell": {"a": 3.024, "b": 4.293, "c": 8.527}, "sites": [["Ti", "1a", 0, 0, 0], ["Ti", "1c", 0, 0, 0.5], ["Ti", "2r", 0, 0.5, 0.2413], ["Co", "1f", 0.5, 0.5, 0], ["Co", "2s", 0.5, 0, 0.2512], ["Zn", "1h", 0.5, 0.5, 0.5]], "relaxed_in": "r²SCAN", "starting_structure": "a calculated one from the Alexandria database"}, "values": {"mean_charges_e": {"Ti": 1.28, "Co": -1.35, "Zn": -1.06}, "charges_of_unlike_sites_e": {"Ti1": 1.32, "Ti2": 1.24, "Ti3": 1.28}, "mean_basin_volumes_Å3": {"Ti": 10.3, "Co": 17.4, "Zn": 17.0}}, "ground_state": {"method": "r²SCAN", "program": "our DFT code", "energy_above_hull_meV_per_atom": 37, "magnetic_order": "ferromagnetic", "kind_of_order_is_decided_in_this_method": false}, "notes_on_the_results": {"notes": ["The remaining notes are on the crystal's structure and ground state.", "The magnetic order is undecided, since the lowest states are too close to rank with confidence."]}, "run_times": {"this_property": ["Our DFT code, r²SCAN single point with Bader charges (8 atoms, 768 k-points, spin-polarised): 38 s on 16 vCPUs (AMD EPYC)."]}}